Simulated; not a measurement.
{"formula": "Rb2HoPuTe4", "space_group": "P2/m", "property": "refractive index and optical absorption", "method": {"name": "r²SCAN+rVV10 by independent particles, moved to HSE06's gap, without excitons, local fields, phonons or spin–orbit coupling", "program": "our DFT code", "known_error": "We have no test on magnets or with 4f electrons held in the core, and in our tests on 54 other crystals with direct gaps over 1.2 eV, it missed the refractive index measured below the gap by 3% on average."}, "notes": ["Spin–orbit coupling, which is left out, splits a partly filled f shell, and may change the gap and this spectrum markedly.", "The onsets share the error of HSE06's gap. We have no test on such magnets, and in our tests on four magnetic dioxides of actinides HSE06 missed the measured gap by 0.3 eV on average.", "The remaining notes are on the crystal's structure and ground state.", "Ho is calculated as trivalent, with its 4f electrons held in the core, so their moment and levels are left out. Its PAW file is pslibrary's, regenerated with an added f projector that was set by agreement with VASP.", "A partly filled 5f shell has several states in r²SCAN, and a calculation can end in one that is up to 0.1 eV per atom above the lowest, with another gap and another ranking of the magnetic orders.", "Spin–orbit coupling, which is left out, splits the 5f bands of plutonium, and may change the band gap markedly.", "With moments on an open 5f shell, the gap in r²SCAN+rVV10 was typically one to two thirds of HSE06's in our tests, both without spin–orbit coupling, which may narrow them.", "r²SCAN+rVV10 can choose the wrong magnetic order, or give one to a crystal that really has none."], "caution": "Some of these results are doubtful; see the notes after them.", "values": {"refractive_index_at_long_wavelengths": 2.39, "electronic_permittivity": 5.7, "refractive_index_at_589_nm": 2.64, "refractive_index_at_589_nm_by_polarisation": {"nearly perpendicular to the ab plane": 2.41, "at 4° from a": 2.73, "along b": 2.76}, "birefringence_at_long_wavelengths": 0.184, "birefringence_at_589_nm": 0.352, "abbe_number": null, "onset_of_direct_absorption_at_1_per_μm_eV": 2.18, "onset_above_band_gap_eV": 0.22, "onset_of_direct_absorption_at_10_per_μm_eV": 3.12, "direct_absorption_at_589_nm_per_μm": 0.42, "efficiency_of_an_ideal_solar_cell_0.5_μm_thick_by_direct_absorption_percent": 15.0}, "structure": {"cell": {"a": 7.892, "b": 4.519, "c": 8.793, "beta": 107.23}, "sites": [["Rb", "1a", 0, 0, 0], ["Rb", "1e", 0.5, 0.5, 0], ["Ho", "1f", 0, 0.5, 0.5], ["Pu", "1g", 0.5, 0, 0.5], ["Te", "2m", 0.2271, 0, 0.7012], ["Te", "2n", 0.2585, 0.5, 0.2968]], "relaxed_in": "r²SCAN+rVV10", "starting_structure": "a calculated one from the Alexandria database"}, "ground_state": {"method": "r²SCAN+rVV10", "program": "our DFT code", "energy_above_hull_meV_per_atom": 1, "magnetic_order_without_4f_moments": "antiferromagnetic"}, "notes_on_the_results": {"notes": ["Every transition is moved up by 1.04 eV, which makes the least direct gap 1.97 eV, as in HSE06. That is also its band gap, to within 0.02 eV.", "The transition across r²SCAN+rVV10's least direct gap is forbidden or nearly so: its Kane energy 2|p|²/m is under 0.01 eV. The first transition at that point whose mean Kane energy is 1 eV or more lies 1.67 eV higher.", "Some polarisation reaches 1 per μm at 2.16 eV, but from 2.34 to 2.50 eV none does, and only at 2.74 eV do they all. The first polarisation lies along b and the last nearly perpendicular to the ab plane, 90° apart. In between, the strongest absorption falls back to 0.22 per μm, at 2.38 eV.", "Up to 9 eV, the mean ε₂, smoothed by 0.1 eV, has peaks of 0.45 at 2.3 eV, 6.3 at 3.9 eV and 7.8 at 7.1 eV.", "Light of 589 nm lies above the direct gap, so the index there is the real part of a complex one, which we haven't tested and which can change fast with the wavelength. The mean index rises by 0.1904 from 656 to 486 nm, for an Abbe number of 8.6, which doesn't count, since the crystal absorbs at or near those wavelengths.", "Sunlight (AM1.5G) offers 15.6 mA/cm² above the band gap of 1.95 eV, of which a film 500 nm thick on a mirror, with no reflection at its front, absorbs 9.9. With only the radiative loss of a perfect absorber with that gap, a film's efficiency would be 15.0%. That is as uncertain as the absorption near the edge.", "The shift exceeds the gap that it corrects, so the strength of the absorption near the edge is uncertain. Where that absorption is strong, the index is uncertain too, even at long wavelengths. In a magnet one shift for all transitions is crude, and those within an ion's own shell, which colour many such crystals, are missing. With Pu, spin–orbit coupling could lower the edge by anything from almost nothing to about 1.2 eV, and no value from this spectrum is corrected for that. If p, d or f levels of Pu and Te form a band edge, spin–orbit coupling mixes them, which can brighten a weak or forbidden transition, though not one that parity forbids, and can shrink the spread between polarisations. The 4f electrons of Ho are held in the core, so every transition from or to them is missing, and the real crystal can absorb light below these onsets. r²SCAN+rVV10 misplaces the f levels of Pu, so the transitions from or to them are unreliable.", "A weaker band lies below the main absorption, and the onset at 1 per μm may be either's.", "The remaining notes are on the crystal's structure and ground state.", "The ground state's moments on plutonium are the spins alone, without the orbital moments that spin–orbit coupling brings. The real moments on plutonium, and their order, may be quite different, or they may vanish."]}, "run_times": {"this_property": ["Our DFT code, HSE06 single point with band energies, 2 runs (16 atoms, 20 k-points, bands at 9 k-points, spin-polarised): 10 min each on 32 vCPUs (AMD EPYC).", "Our DFT code, PBEsol+U single point, 2 runs (16 atoms, 6 k-points, spin-polarised): 16 to 47 s each on 4 vCPUs (AMD EPYC).", "Our DFT code, PBEsol+U search for the lowest filling of the orbitals (16 atoms, 6 k-points, spin-polarised, light settings): 91 s on 4 vCPUs (AMD EPYC).", "Our DFT code, r²SCAN+rVV10 single point with independent-particle optics, 2 runs (16 atoms, 64 k-points, spin-polarised): 1.7 min (1 k-point for the optics, 62 empty bands) and 41 min (135 empty bands, k·p interpolation between the k-points) on 16 vCPUs (AMD EPYC).", "Together these used 23 vCPU-hours."]}}